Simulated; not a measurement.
{"formula": "Y2MnInC", "space_group": "P4/mmm", "property": "plasma frequency and Fermi velocity", "method": {"name": "r²SCAN", "program": "The DFT code and BoltzTraP2 26.3.1", "known_error": "In our tests on 28 metals, its plasma frequencies missed the measured ones by 13% in the median and were mostly too high, most of all in the magnets Fe and FeSn, at 1.7 and 2.6 times the measured."}, "notes": ["BoltzTraP2 interpolated the bands from 108 irreducible k-points. The sums over the Fermi surface are at 300 K, without spin–orbit coupling. The plasma frequency is Drude's, unscreened. All electrons are taken to have one mean free path λ, which isn't calculated. Correlations that make electrons heavier are left out.", "These are the figures of the magnetic order that is given, and can change much with that order.", "The remaining notes are on the crystal's structure and ground state.", "r²SCAN can give a metal moments that are too large, or that the real one lacks, and can choose the wrong order."], "values": {"plasma_frequency_eV": 3.21, "rms_fermi_velocity_1e5_m_per_s": 4.66, "resistivity_times_mean_free_path_1e-16_ohm_m2": 23.6, "lowest_plasma_frequency_eV": 2.86, "highest_plasma_frequency_eV": 3.36, "resistivity_times_mean_free_path_along_best_axis_1e-16_ohm_m2": 22.4, "resistivity_times_mean_free_path_along_worst_axis_1e-16_ohm_m2": 26.6}, "structure": {"cell": {"a": 5, "c": 4.038}, "sites": [["Y", "2e", 0, 0.5, 0.5], ["Mn", "1a", 0, 0, 0], ["In", "1c", 0.5, 0.5, 0], ["C", "1b", 0, 0, 0.5]], "relaxed_in": "r²SCAN", "starting_structure": "a calculated one from the Alexandria database"}, "ground_state": {"method": "r²SCAN", "program": "dft", "energy_above_hull_meV_per_atom": 0, "magnetic_order": "antiferromagnetic"}, "notes_on_the_results": {"notes": ["The plasma frequency is 3.36 eV in the ab plane and 2.86 along c, with a root mean square of 3.21. On their own k-mesh, these sums have 0.37 states per eV and atom at the Fermi level.", "The resistivity times λ is 22.4 × 10⁻¹⁶ Ω m² in the ab plane and 26.6 along c, with a harmonic mean of 23.6."]}, "run_times": {"this_property": ["r²SCAN single point with band energies, 3 runs (10 atoms, 432 k-points, spin-polarised): from 19 s (bands at 108 k-points) to 33 s (bands at 320 k-points) on 16 vCPUs (Intel Xeon), summing to 72 s.", "BoltzTraP2, band interpolation and Boltzmann transport, 2 runs (10 atoms, 8 bands): 4 s (50 irreducible k-points) and 4 s (108 irreducible k-points) on 4 vCPUs (AMD EPYC).", "Together these used 20 vCPU-minutes."]}}